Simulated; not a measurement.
{"formula": "SrLaAuSe3", "space_group": "P2_1/m", "property": "orbital make-up of the electronic states", "method": {"name": "r²SCAN+rVV10, with Löwdin's projections of the states", "program": "our DFT code", "known_error": "In our tests on 61 crystals, our DFT code and VASP agreed within 0.05 eV on a centre and 1 point on a share nine times in ten, but another choice of orbitals often changes a share by 10 to 60% of itself, and typically moves a centre by 0.1 eV, or by 0.3 for an early metal's d and 0.7 for a metal's p."}, "notes": ["Our DFT code projects the states on free atoms' orbitals, made orthogonal by Löwdin's method, and our own script averages over energy, so counts and shares are approximate.", "A shell's centre is the mean energy of the middle 80% of its filled states, over all its element's atoms, and its marks are the means around their 10% and 90% points. Its count includes its share of the bonds, so a formally empty shell has one too.", "Energies are from the valence-band top, and states are counted down to −12 eV, or −17 for La 5d and Se 4p. A shell may have gaps between its marks, so its centre is a mean and needn't be a level. Weight in a distant band can pull a mark far out, and the centre too.", "The shares of the highest filled and the lowest empty state are means over any states that are degenerate with them. Those within 0.3 eV can differ, since a flatter band nearby can outweigh that state.", "The empty d shell of Sr is projected on for the shares, and not for the counts.", "The d shells of Sr and La are wide enough to take in part of the neighbours' states, so their weight in the filled states can be too high.", "The f shell of La is empty in the free atom, so its count is mixed in from other states, and its weight in the filled states depends much on the projection.", "These states are calculated without spin–orbit coupling, which would split Au 5d and Se 4p."], "caution": "Some of these results are doubtful; see the notes after them.", "structure": {"cell": {"a": 8.062, "b": 4.226, "c": 10.018, "beta": 103.92}, "sites": [["Sr", "2e", 0.2562, 0.25, 0.2966], ["La", "2e", 0.7035, 0.25, 0.1599], ["Au", "2e", 0.1081, 0.25, 0.586], ["Se", "2e", 0.0323, 0.25, 0.8274], ["Se", "2e", 0.5672, 0.25, 0.8534], ["Se", "2e", 0.7088, 0.25, 0.4618]], "relaxed_in": "r²SCAN+rVV10", "starting_structure": "a calculated one from the Open Quantum Materials Database"}, "values": {"filled_shells": {"La 5d": {"electrons_per_atom": 1.9, "centre_eV": null, "lower_mark_eV": null, "upper_mark_eV": -1.5}, "La 4f": {"electrons_per_atom": 0.2, "centre_eV": -1.69, "lower_mark_eV": -3.4, "upper_mark_eV": -0.9}, "Au 5d": {"electrons_per_atom": 9.7, "centre_eV": -3.83, "lower_mark_eV": -4.9, "upper_mark_eV": -1.6}, "Se 4p": {"electrons_per_atom": 4.9, "centre_eV": -2.48, "lower_mark_eV": -4.6, "upper_mark_eV": -1.1}}, "shares_within_0.3_eV_of_the_valence_band_top_percent": {"Se 4p": 62, "Au 5d": 29, "Sr 4d": 3, "La 5d": 2, "La 4f": 1, "the rest": 2}, "shares_within_0.3_eV_of_the_conduction_band_bottom_percent": {"Se 4p": 30, "Sr 4d": 15, "La 5d": 9, "Au 5d": 1, "La 4f": 1, "the rest": 44}, "shares_of_the_highest_filled_state_percent": {"Se 4p": 67, "Au 5d": 28, "Sr 4d": 2, "La 4f": 2, "La 5d": 1, "the rest": 1}, "shares_of_the_lowest_empty_state_percent": {"Se 4p": 28, "Sr 4d": 15, "La 5d": 5, "Au 5d": 1, "La 4f": 1, "the rest": 51}}, "ground_state": {"method": "r²SCAN+rVV10", "program": "our DFT code", "energy_above_hull_meV_per_atom": 99, "magnetic_order": "none"}, "notes_on_the_results": {"notes": ["Part of La 5d lies far down, among the s bands, which pull its lower mark down to −11.3 eV, and can pull its centre too, which comes out at −3.48 eV, so neither is given as a value.", "The rest of the states lies in shells that aren't named, such as most elements' outer s, or in no orbital, as between the atoms. At the conduction-band bottom it is so large that the named shells are a poor description. Most metals' empty p shells aren't projected on, so their neighbours' counts and shares take in part of that weight.", "The remaining notes are on the crystal's structure and ground state.", "Started from a learned potential's guess instead, DFT relaxes the crystal into another form, with space group P2_1/m and 27.81 Å³ per atom, which is 4 meV per atom lower.", "In r²SCAN+rVV10, a gap as narrow as this crystal's is often half the real one, or less."]}, "run_times": {"this_property": ["Our DFT code, r²SCAN+rVV10 single point with density of states, 2 runs (12 atoms, 84 k-points, 546-point k-mesh for the density of states): 41 to 47 s each on 16 vCPUs (AMD EPYC).", "Of these, the runs added for the analysis of the shells (methods run: r²SCAN+rVV10) used 11 vCPU-minutes.", "Of these, the runs added for the analysis of the band edges (methods run: r²SCAN+rVV10) used 13 vCPU-minutes.", "A calculation may also rest on runs that weren't added for it."]}}